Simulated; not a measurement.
{"formula": "MgNiVO(PO4)2", "space_group": "Pnma", "property": "Bader charges", "method": {"name": "r²SCAN+U (U = 2.4 eV on Ni and 1 eV on V), with Bader's analysis of the density", "program": "our DFT code", "known_error": "In our tests on over 100 crystals, our DFT code's and VASP's mean charges of an element differed by 0.01 e in the median, and by about 0.3 e at most, in perchlorates, where our DFT code's match a calculation with all the electrons."}, "notes": ["Sites are numbered by element in the order of the structure's list, and are given only where an element's atoms differ by 0.05 e or more.", "A Bader charge is not an oxidation state: in a salt it's usually smaller, and in an alloy it also counts how the atoms share the space.", "Our own script averages the atoms' charges, and gives any maximum of the density on a bond between two like atoms of a non-metal or metalloid to those atoms.", "The remaining notes are on the crystal's structure and ground state.", "In our tests on oxides, the gap in r²SCAN with a U missed measured ones by 0.5 eV on average, and was about as often too wide as too narrow.", "r²SCAN+U can choose the wrong magnetic order, or give one to a crystal that really has none."], "structure": {"cell": {"a": 13.918, "b": 6.219, "c": 7.32}, "sites": [["Mg", "4c", 0.2226, 0.25, 0.0741], ["Ni", "4a", 0, 0, 0], ["V", "4c", 0.1184, 0.25, 0.6495], ["P", "4c", 0.3076, 0.25, 0.6227], ["P", "4c", 0.4304, 0.25, 0.1446], ["O", "4c", 0.0102, 0.25, 0.4942], ["O", "4c", 0.0608, 0.25, 0.8533], ["O", "4c", 0.2301, 0.25, 0.4711], ["O", "4c", 0.2452, 0.25, 0.7997], ["O", "4c", 0.4736, 0.25, 0.3358], ["O", "8d", 0.1355, 0.5378, 0.1141], ["O", "8d", 0.1402, 0.5613, 0.6217]], "relaxed_in": "r²SCAN+U (U = 2.4 eV on Ni and 1 eV on V)", "starting_structure": "a calculated one from the Materials Project"}, "values": {"mean_charges_e": {"Mg": 1.8, "Ni": 1.43, "V": 2.24, "P": 3.89, "O": -1.47}, "charges_of_unlike_sites_e": {"O1": -1.49, "O2": -1.06, "O3": -1.49, "O4": -1.54, "O5": -1.51, "O6": -1.56, "O7": -1.52}, "mean_basin_volumes_Å3": {"Mg": 5.7, "Ni": 8.7, "V": 7.0, "P": 2.8, "O": 14.6}}, "ground_state": {"method": "r²SCAN+U", "program": "our DFT code", "energy_above_hull_meV_per_atom": 31, "magnetic_order": "antiferromagnetic"}, "run_times": {"this_property": ["Our DFT code, r²SCAN+U single point with Bader charges (112 atoms, 32 k-points, spin-polarised): 9.2 min on 16 vCPUs (AMD EPYC)."]}}